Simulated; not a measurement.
{"formula": "KCuS", "space_group": "Pnma", "property": "point defect", "of": {"defect": "S vacancy"}, "method": {"name": "r²SCAN+rVV10 supercell at one k-point, searched from several starting structures in PBEsol, corrected for its size, and set against HSE06's band edges", "program": "VASP 6.6.1, with our DFT code for the band edges and the permittivity, and pydefect 0.10.1 for the correction", "known_error": "Seven anion vacancies' levels were 0.6 eV from measured ones on average; formation energies were 0.5 eV off for Schottky and Frenkel pairs, nearly all in halides, and a like calculation of neutral oxygen vacancies was 0.8 eV off."}, "notes": ["Charges from +2 to 0 were calculated, in a supercell of 48 atoms whose images lie 12.1 Å apart. There, at one mean-value k-point, away from Γ, VASP relaxed five defect structures with PBEsol, and then, with r²SCAN+rVV10, the best at each charge that the defect held. A relaxation stops, often at its first step in the second functional, once it is predicted to gain under 4 meV more in the first or 8 meV in the second, and that gain is counted. One that runs out of steps may have up to 50 meV left. The size correction (after Kumagai and Oba) uses a static permittivity of 5.1 to 6.7 by axis.", "The remaining notes are on the crystal's structure and ground state.", "A real form can lie above another if it is made at high pressure or temperature. DFT can also misrank two forms, as r²SCAN puts rutile above anatase, and hcp Co above bcc.", "r²SCAN+rVV10 puts Cu's and Ag's filled d levels too high, so such a compound's gap is typically 0.6 to 1.1 eV too narrow, and can close."], "caution": "Some of these results are doubtful; see the notes after them.", "values": {"host_band_gap_eV": 2.94, "stable_charges": [1, 0], "further_charges_may_be_stable": true, "transition_levels": [{"charges": "+1/0", "above_valence_band_eV": 0.52, "below_conduction_band_eV": 2.42}], "formation_energy_with_fermi_level_at_valence_band_top_eV": {"+1": 2.01, "0": 2.53}, "formation_energy_with_fermi_level_in_mid_gap_eV": 2.53, "growth_for_these_energies": {"favours_the_defect": "most", "chemical_potentials_from_elements_at_0_K_eV": {"S": -1.24}, "in_equilibrium_with": ["the phases into which the crystal would decompose, in its place", "elemental Cu", "solid K₃Cu₄S₄ from the Materials Project", "solid K₃CuS₂ (structure by analogy)"]}, "unpaired_electrons": {"+1": 1, "0": 0}, "capture_of_a_carrier": {"charge_before": 1, "captures": "electron", "zero_phonon_line_eV": 2.42, "relaxation_energy_eV": 0.29, "mean_phonon_energy_meV": 23, "huang_rhys_factor": 12.6, "classical_barrier_to_nonradiative_capture_eV": 3.87, "emission_peak_if_radiative_eV": 2.13, "emission_width_at_300_K_eV": 0.3}}, "structure": {"cell": {"a": 10.629, "b": 5.224, "c": 6.179}, "sites": [["K", "4c", 0.1556, 0.25, 0.4791], ["Cu", "4a", 0, 0, 0], ["S", "4c", 0.4114, 0.25, 0.7278]], "relaxed_in": "r²SCAN+rVV10", "starting_structure": "a calculated one from the Materials Project"}, "ground_state": {"method": "r²SCAN+rVV10", "program": "our DFT code", "energy_above_hull_meV_per_atom": 24, "magnetic_order": "none"}, "notes_on_the_results": {"notes": ["Aligned by the mean electrostatic potential, HSE06's valence-band top lies 0.70 eV below r²SCAN+rVV10's, and its conduction-band bottom 0.34 eV above r²SCAN+rVV10's, whose gap is 1.90 eV with the supercell's settings. Unless it is said below, a deep level stays put while those edges move, so its depth changes by that edge's shift.", "At a charge of +1, with one unpaired electron and 57% of the atoms' spin on two Cu and two S, its 2 nearest Cu (at first 2.14 Å away) move about 0.1 Å inwards. At a charge of 0, its 2 nearest Cu (at first 2.14 Å away) move about 0.15 Å inwards.", "These energies put the crystal 24 meV per atom above its competing phases of other formulas, which is within the functional's error, so it is taken as level with them, which narrows the chemical potentials' range or fixes them.", "At a charge of +1 the defect can capture an electron from the conduction-band bottom, which frees 2.42 eV. The atoms then move, by 2.4 amu^½ Å in mass-weighted distance, and give 0.29 eV to phonons, so the emission peaks at 2.13 eV. Of that relaxation, 0.16 eV is the correction for the cell's size, mostly for the ions' polarisation beyond it. The motion and its forces are only those within the cell. By the forces that set off that motion, the phonons' mean energy is 23 meV, and so the Huang–Rhys factor is 13. That makes the band 0.19 eV wide at half its height in the cold, and 0.30 eV at 300 K. The two states' parabolas cross 3.9 eV up, which is the classical barrier to capture without light. Any error in HSE06's gap passes into these energies. Stiff modes rule the phonons' mean energy, so the Huang–Rhys factor is a lower bound. In our tests in GaN, this method's emission peaks were 0.15 to 0.9 eV too low.", "No run was made at a negative charge, since the search stops where PBEsol shows no level of the defect's own for more electrons, so such a state isn't ruled out.", "The level (+1/0) lies inside r²SCAN's own valence band, and would leave the gap if it moved with that edge to HSE06's. HSE06 often makes so wide a gap too narrow, by a few tenths of an eV or, in the widest, by over 2 eV, so levels may lie further from one edge or both than is given, and one just inside the true gap may be missed. The edges' error also passes into the formation energies of charged states, and of those with a shallow or localised carrier.", "The remaining notes are on the crystal's structure and ground state.", "Another structure of this formula, one from Alexandria in space group Cmcm, lies 12 meV per atom below the crystal."]}, "run_times": {"this_property": ["Our DFT code, r²SCAN single point, 2 runs (12 atoms): 11 s (36 k-points) and 14 s (108 k-points) on 4 vCPUs (AMD EPYC).", "Our DFT code, r²SCAN single point with band energies (12 atoms, 36 k-points, bands at 67 k-points): 7 s on 16 vCPUs (AMD EPYC).", "Our DFT code, r²SCAN single point with band energies (12 atoms, 36 k-points, bands at 15 k-points): 12 s on 4 vCPUs (AMD EPYC).", "Our DFT code, HSE06 single point with band energies (12 atoms, 32 k-points, bands at 1 k-point): 89 s on 16 vCPUs (AMD EPYC).", "Our DFT code, r²SCAN single point with band energies (12 atoms, 64 k-points, bands at 4 k-points): 13 s on 4 vCPUs (AMD EPYC).", "Our DFT code, r²SCAN DFPT Γ-point phonons, permittivity and Born charges with their ground state (12 atoms, 48 k-points, further k-points of its own for the field's response): 76 s on 16 vCPUs (AMD EPYC).", "pydefect, finite-size charge corrections, 6 runs: 2 to 3 s each on 4 vCPUs (AMD EPYC), summing to 15 s.", "Its runs, timed or not, include those on the perfect crystal, and any on an element, but not those behind its hull of competing phases."]}}